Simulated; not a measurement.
{"formula": "CuFeBr2Cl2", "space_group": "P1", "property": "relaxed structure and formation energy", "method": {"name": "r²SCAN+U+rVV10 (U = 2.5 eV on Fe)", "program": "dft", "known_error": "On oxides and halides with a U in our tests, it missed measured formation enthalpies by 0.03 eV per atom and volumes by 2% on average. Its competing phases and elements may have used any of our builds. Put on one zero, their energies agreed within 0.13 meV per atom in nine of ten, but about one magnetic run in fifty ended in another state."}, "notes": ["A learned potential took the relaxation's first steps, and DFT finished it. No distortion of lower symmetry was looked for, except any that an order of spins or orbitals brings, so the crystal may be unstable against one.", "The hull is built from a list of measured and predicted phases of these elements, in the same method. Most of those were relaxed by a learned potential and then loosely by DFT, which in a few left the potential's cell as it was.", "The energies of the metals with a U, and of O₂, F₂ and Cl₂, each have a shift that is fitted to measured formation enthalpies.", "A label such as Br1 counts that element's sites, in the structure's order.", "The formation energy is relative to fcc Cu, Fe's fitted energy, solid Br₂ and Cl₂'s fitted energy.", "Our list of phases has no other structure of this formula, so none was compared.", "r²SCAN binds monovalent Cu in halides too weakly against divalent Cu and the metal, by 0.3 to 0.5 eV for each Cu atom in our tests against measurement. So it makes the real CuCl, CuBr and CuI unstable, and halides with less Cu too stable.", "Its gap is called direct or indirect in the zone of the magnetic cell, which is twice as large as the crystal's primitive cell and folds its bands.", "In our tests on five chlorides and bromides, the gap in r²SCAN with a U was up to 1.5 eV too narrow.", "r²SCAN+U+rVV10 can choose the wrong magnetic order, or give one to a crystal that really has none."], "values": {"formation_energy_eV_per_atom": -0.728, "energy_above_hull_meV_per_atom": 92, "band_gap_eV": 1.13, "gap_is_direct": false, "least_direct_gap_eV": 1.14, "density_g_per_cm3": 3.77, "volume_Å3_per_atom": 25.69, "magnetic_order": "antiferromagnetic", "kind_of_order_is_decided_in_this_method": true, "net_moment_μB_per_formula_unit": 0.0, "dimensions_of_bonding": 3, "is_polar": true, "nearest_neighbours_Å": {"Fe–Cl": 2.23, "Cu–Cl": 2.28, "Fe–Br": 2.37}, "neighbours": {"Cu": "2 Cl at 2.28 Å and 2 Br at 2.42 Å [CuCl₂Br₂ tetrahedron, angles 105 to 112°]", "Fe": "2 Cl at 2.23 Å and 2 Br at 2.37 Å [FeCl₂Br₂ tetrahedron]", "Br1": "1 Fe at 2.37 Å and 1 Cu at 2.42 Å (Fe–Br–Cu 107°)", "Br2": "1 Fe at 2.37 Å and 1 Cu at 2.42 Å (Fe–Br–Cu 107°)", "Cl1": "1 Fe at 2.23 Å and 1 Cu at 2.28 Å (Fe–Cl–Cu 110°)", "Cl2": "1 Fe at 2.23 Å and 1 Cu at 2.28 Å (Fe–Cl–Cu 110°)"}, "shortest_distances_of_other_pairs_Å": {"Cu–Fe": 3.69}, "lowest_mixture_of_other_formulas": [{"formula": "CuBr2", "space_group": "C2/m", "share_of_atoms": 0.5, "formation_energy_eV_per_atom": -0.422, "structure_is_from": "the Materials Project"}, {"formula": "FeCl2", "space_group": "C2/m", "share_of_atoms": 0.5, "formation_energy_eV_per_atom": -1.217, "structure_is_from": "the Materials Project"}], "energy_above_that_mixture_meV_per_atom": 92}, "structure": {"cell": {"a": 5.421, "b": 5.423, "c": 6.444, "alpha": 114.19, "beta": 114.29, "gamma": 90.13}, "sites": [["Cu", "1a", 0, 0, 0], ["Fe", "1a", 0.2383, 0.7645, 0.4999], ["Br", "1a", 0.3803, 0.3944, 0.2492], ["Br", "1a", 0.6171, 0.1455, 0.7493], ["Cl", "1a", 0.1272, 0.6439, 0.7477], ["Cl", "1a", 0.8809, 0.8807, 0.2518]], "relaxed_in": "r²SCAN+U+rVV10 (U = 2.5 eV on Fe)", "before_relaxation": {"source": "a calculated one from the Open Quantum Materials Database", "space_group": "P1", "cell": {"a": 5.847, "b": 5.85, "c": 6.555, "alpha": 115.29, "beta": 115.4, "gamma": 90.04}, "sites": [["Cu", "1a", 0, 0, 0], ["Fe", "1a", 0.239, 0.7601, 0.4999], ["Br", "1a", 0.3456, 0.3895, 0.25], ["Br", "1a", 0.6122, 0.1043, 0.7464], ["Cl", "1a", 0.128, 0.674, 0.7498], ["Cl", "1a", 0.9151, 0.876, 0.2533]]}}, "notes_on_the_results": {"notes": ["Through its 2 Br and 2 Cl, Cu shares corners with 4 Fe. Through its 2 Br and 2 Cl, Fe shares corners with 4 Cu.", "Occupations of the d shells' natural orbitals, out of 1 for each spin, with U = 2.5 eV on Fe: Fe, majority 1.00 × 5 and minority 0.30, 0.25 × 2, 0.14, 0.13."]}, "run_times": {"relaxation_and_ground_state": ["The learned potential PET-OMat, first guess at the structure, which DFT may not use (6 atoms): 11 s on 4 vCPUs (AMD EPYC).", "r²SCAN+U+rVV10 single point, 3 runs (6 atoms): from 24 s (150 k-points, light settings) to 37 s (4×4×4 k-mesh, spin-polarised) on 4 vCPUs (Intel Xeon), summing to 91 s.", "r²SCAN+U+rVV10 single point, 23 runs (spin-polarised): from 7 s (12 atoms, 75 k-points, light settings) to 40 s (6 atoms, 160 k-points, light settings) on 16 vCPUs, summing to 6.5 min.", "r²SCAN+U+rVV10 relaxation, 2 runs (6 atoms, spin-polarised): 15 s (5×5×5 k-mesh, 7 steps) and 20 s (150 k-points, 2 steps) on 16 vCPUs (AMD EPYC).", "r²SCAN+U+rVV10 single point with band energies, 2 runs (12 atoms, 147 k-points, spin-polarised): 40 s (bands at 108 k-points) and 57 s (bands at 45 k-points) on 16 vCPUs.", "Together these used 2.4 vCPU-hours."]}}